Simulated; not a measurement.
{"formula": "BiNiIn2S6", "space_group": "P2_1/m", "property": "Bader charges", "method": {"name": "r²SCAN+rVV10, with Bader's analysis of the density", "program": "our DFT code", "known_error": "In our tests on over 100 crystals, our DFT code's and VASP's mean charges of an element differed by 0.01 e in the median, and by about 0.3 e at most, in perchlorates, where our DFT code's match a calculation with all the electrons."}, "notes": ["Sites are numbered by element in the order of the structure's list, and are given only where an element's atoms differ by 0.05 e or more.", "A Bader charge is not an oxidation state: in a salt it's usually smaller, and in an alloy it also counts how the atoms share the space.", "Our own script averages the atoms' charges, and gives any maximum of the density on a bond between two like atoms of a non-metal or metalloid to those atoms.", "The values leave out spin–orbit coupling.", "The remaining notes are on the crystal's structure and ground state.", "r²SCAN's large moments can open a gap in a chalcogenide or pnictide of Fe, Co or Ni that is really a metal, as FeSe is, though a real gap may also be over twice as wide.", "r²SCAN+rVV10 can choose the wrong magnetic order, or give one to a crystal that really has none."], "caution": "The crystal's structure or ground state is in some doubt; see the notes after the results.", "structure": {"cell": {"a": 11.292, "b": 3.79, "c": 12.317, "beta": 115.08}, "sites": [["Bi", "2e", 0.1008, 0.25, 0.3925], ["Ni", "2e", 0.5872, 0.25, 0.893], ["In", "2e", 0.224, 0.25, 0.7743], ["In", "2e", 0.4626, 0.25, 0.3616], ["S", "2e", 0.3221, 0.25, 0.1301], ["S", "2e", 0.4296, 0.25, 0.7134], ["S", "2e", 0.654, 0.25, 0.5756], ["S", "2e", 0.6567, 0.25, 0.0849], ["S", "2e", 0.8676, 0.25, 0.3964], ["S", "2e", 0.9951, 0.25, 0.7742]], "relaxed_in": "r²SCAN+rVV10", "starting_structure": "a calculated one from the Open Quantum Materials Database"}, "values": {"mean_charges_e": {"Bi": 1.35, "Ni": 0.75, "In": 1.43, "S": -0.83}, "charges_of_unlike_sites_e": {"S1": -0.56, "S2": -0.82, "S3": -1.0, "S4": -0.81, "S5": -0.95, "S6": -0.8}, "mean_basin_volumes_Å3": {"Bi": 22.7, "Ni": 12.0, "In": 15.1, "S": 27.2}}, "ground_state": {"method": "r²SCAN+rVV10", "program": "our DFT code", "energy_above_hull_meV_per_atom": 127, "magnetic_order": "antiferromagnetic"}, "notes_on_the_results": {"notes": ["The basins leave out 5% of the cell, where the density is under 0.001 electrons per bohr³.", "The remaining notes are on the crystal's structure and ground state.", "The ground state's band edges weren't searched for again with spin–orbit coupling, so its gap with that may be too wide."]}, "run_times": {"this_property": ["Our DFT code, r²SCAN+rVV10 single point with Bader charges (40 atoms, 45 k-points, spin-polarised): 2.6 min on 16 vCPUs (AMD EPYC)."]}}